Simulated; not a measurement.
{"formula": "Cs3Ca2PaS6", "space_group": "C2/m", "property": "electric field gradients and quadrupole couplings", "method": {"name": "r²SCAN+rVV10", "program": "dft", "known_error": "In our tests on 74 crystals, 83 quadrupole couplings of various elements lay typically 10% from the measured ones, and within 25% four times in five, though small ones can be far off."}, "notes": ["The gradients are for atoms at rest. Vzz is the tensor's principal value of largest size. A coupling is the size of eQVzz/h, for the isotope's tabulated quadrupole moment Q (Stone, IAEA, INDC(NDS)-0833, 2021). A site's number counts its element's sites in the structure's order. The gradients are calculated with harder PAW data than usual, which can change the gradients at elements other than Pa by about a tenth.", "Spin–orbit coupling is left out, which can move the gradients at and beside Pa. In our tests it moved some heavy elements' by next to nothing, and Bi's in Bi₂Se₃ by over half.", "The remaining notes are on the crystal's structure and ground state.", "Few compounds of Pa have been made, so a missing competing phase is likelier than usual.", "The gap in r²SCAN+rVV10 is typically 20 to 30% too narrow, by our tests.", "With spin–orbit coupling a gap in r²SCAN+rVV10 is usually too narrow, so it needn't be nearer the real one than the gap without."], "values": {"sites": {"Cs1": {"Vzz_1e21_V_per_m2": -18.0, "asymmetry": 0.04, "isotope": "133Cs", "quadrupole_coupling_size_MHz": 1.49, "highest_NQR_line_MHz": 0.319}, "Cs2": {"Vzz_1e21_V_per_m2": -17.3, "asymmetry": 0.04, "isotope": "133Cs", "quadrupole_coupling_size_MHz": 1.43, "highest_NQR_line_MHz": 0.307}, "Ca": {"Vzz_1e21_V_per_m2": 1.06, "asymmetry": 0.21, "isotope": "43Ca", "quadrupole_coupling_size_MHz": 1.05, "highest_NQR_line_MHz": 0.223}, "Pa": {"Vzz_1e21_V_per_m2": 10.5, "asymmetry": 0.17, "Vzz_axis": "at 57° to its shortest bond (to S)"}, "S1": {"Vzz_1e21_V_per_m2": -0.22, "asymmetry": 0.47, "isotope": "33S", "quadrupole_coupling_size_MHz": 0.362, "highest_NQR_line_MHz": 0.188}, "S2": {"Vzz_1e21_V_per_m2": -0.23, "asymmetry": 0.61, "isotope": "33S", "quadrupole_coupling_size_MHz": 0.385, "highest_NQR_line_MHz": 0.204}}}, "structure": {"cell": {"a": 7.141, "b": 12.356, "c": 8.337, "beta": 106.45}, "sites": [["Cs", "2a", 0, 0, 0], ["Cs", "4g", 0, 0.3259, 0], ["Ca", "4h", 0, 0.166, 0.5], ["Pa", "2d", 0, 0.5, 0.5], ["S", "4i", 0.2506, 0, 0.6866], ["S", "8j", 0.2172, 0.3438, 0.6828]], "relaxed_in": "r²SCAN+rVV10", "starting_structure": "a calculated one from the Alexandria database"}, "ground_state": {"method": "r²SCAN+rVV10", "program": "dft", "energy_above_hull_meV_per_atom": 0, "magnetic_order": "none"}, "run_times": {"this_property": ["r²SCAN+rVV10 single point with electric field gradients (12 atoms, 108 k-points, 800 eV cutoff): 48 s on 16 vCPUs (Intel Xeon)."]}}